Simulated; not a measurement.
{"material": "amorphous Sc₀.₆Sn₀.₄O₁.₇ on GaAs", "family": "amorphous insulators on silicon, germanium and other cubic channels", "design": {"channel": "GaAs", "host": "Sc", "guest": "Sn", "share": 0.4, "nitrogen": 0}, "what": "one periodic stack of amorphous Sc₀.₆Sn₀.₄O₁.₇ and GaAs(001), with two interfaces", "formula": "Ga48Sc30Sn20As40O97", "method": "A stack is periodic, with two abrupt interfaces on GaAs(001), and has no native oxide, interlayer, hydrogen or fixed charge. Both of the channel's faces end in Ga. The insulator has just enough extra anions to take the electrons of the faces' cut bonds. The insulator was melted and quenched between the faces by the learned potential PET-MAD, with every mass set to 25 u, under restraints that keep the channel whole, its back bonds free of anions, the anions apart and the film unpolarised. Then r²SCAN relaxed it for up to about eight steps at one k-point, with the channel's inner planes held, and lined up the two sides by the potentials at their atoms. The insulator's edges are medians over 6 cells of the glass alone, which PET-MAD quenched and r²SCAN relaxed. They are from PBE0 with 1/ε∞ of exact exchange, in one snapshot of PET-MAD's zero-point and 300 K vibrations. The channel's edges are HSE06's at r²SCAN's lattice, with the valence edge raised as spin–orbit coupling raises r²SCAN's. The code is our DFT code, but for the channel's lattice and spin–orbit shift and the glass's ε∞, which are VASP's.", "check_against_measurements": {"summary": "This method failed its check, against internal photoemission from one group on 12 channels and photoemission from seven groups on silicon. Between channels, a change in the insulator's conduction edge over the channel's valence edge was 0.68 eV off (root mean square), where 0.5 was allowed and predicting no change gives 0.70. A change of insulator was 0.69 eV off for electrons, against 0.64, and 0.87 for holes, against 0.92. Without silica, both were about twice as far off as predicting no change. Against internal photoemission, the conduction edges of insulators other than silica lay 0.5 eV too low on silicon, on average, and 0.5 eV too high on germanium. Barriers for holes were 0.7 eV too high on average, and Al₂O₃'s and HfO₂'s on silicon 0.9 to 2.3 eV too high. Nine of the alloy channels weren't compared, SiGe among them. The channel's gap, which the barrier for electrons subtracts, is unchecked, as are the density, the permittivity and the bonds.", "properties": {}}, "caveats": ["The potential feels no long-range field, and it sets where the ions near the interface end up, and so the interface's dipole. Melting eight pairs again in r²SCAN moved their mean barriers by up to 0.7 eV, and the standard errors leave that out.", "A stack has a gap if r²SCAN gives it over 0.3 eV at its one k-point. The others are averaged in, and the mean is unsound if they are the majority.", "By our own rule, a cell is partly crystallised if its cations' strongest Bragg peak is over half a perfect crystal's. Glassy ones have 0.15 to 0.4 of it, and some lie between.", "The hybrid's gaps of these glasses can miss those of real films by about 2 eV either way. Silica's is 9.9 eV against a measured 8.9 (Afanas'ev and Stesmans, 2000)."], "this_stack": {"electron_barrier_ev": null, "hole_barrier_ev": null, "r2scan_gap_at_one_k_point_ev": 0.154}, "mean_of_all_stacks": {"electron_barrier_ev": null, "hole_barrier_ev": null, "percent_with_a_gap": 30.0}, "partly_crystallised": false, "strongest_bragg_peak_of_the_cations": 0.258, "mean_atom_of_the_channel_faces": {"bonds_to_insulator_anions": 2.125, "bonds_to_insulator_cations": 0.125, "bonds_along_the_face": 0.0, "share_with_under_four_bonds": 0.062}, "largest_force_left_ev_angstrom": 0.196, "quench_ps": 14.1, "structure_from_learned_potential": {"lattice_angstrom": [[11.336, 0.0, 0.0], [0.0, 11.336, 0.0], [0.0, 0.0, 31.657]], "sites_fractional": [["Ga", 0.9827, 0.9824, 0.4427], ["Ga", 0.2817, 0.2944, 0.4531], ["Ga", 0.0058, 0.5049, 0.4391], ["Ga", 0.216, 0.7096, 0.4463], ["Ga", 0.4915, 0.9564, 0.4644], ["Ga", 0.786, 0.2819, 0.4533], ["Ga", 0.4911, 0.4938, 0.4574], ["Ga", 0.7675, 0.7739, 0.4526], ["As", 0.1367, 0.3772, 0.4007], ["As", 0.3845, 0.1297, 0.41], ["As", 0.1273, 0.8698, 0.4023], ["As", 0.3788, 0.6219, 0.4057], ["As", 0.6283, 0.3788, 0.4102], ["As", 0.8756, 0.1335, 0.4042], ["As", 0.6215, 0.8753, 0.4065], ["As", 0.8719, 0.6356, 0.4025], ["Ga", 0.0056, 0.2516, 0.3585], ["Ga", 0.2577, 0.0112, 0.3618], ["Ga", 0.0, 0.7515, 0.3571], ["Ga", 0.2566, 0.5037, 0.3576], ["Ga", 0.5, 0.2482, 0.3621], ["Ga", 0.7453, 0.001, 0.3606], ["Ga", 0.502, 0.7509, 0.3603], ["Ga", 0.7472, 0.5027, 0.3606], ["As", 0.125, 0.125, 0.3133], ["As", 0.375, 0.375, 0.3133], ["As", 0.125, 0.625, 0.3133], ["As", 0.375, 0.875, 0.3133], ["As", 0.625, 0.125, 0.3133], ["As", 0.875, 0.375, 0.3133], ["As", 0.625, 0.625, 0.3133], ["As", 0.875, 0.875, 0.3133], ["Ga", 0.0, 0.0, 0.2686], ["Ga", 0.25, 0.25, 0.2686], ["Ga", 0.0, 0.5, 0.2686], ["Ga", 0.25, 0.75, 0.2686], ["Ga", 0.5, 0.0, 0.2686], ["Ga", 0.75, 0.25, 0.2686], ["Ga", 0.5, 0.5, 0.2686], ["Ga", 0.75, 0.75, 0.2686], ["As", 0.125, 0.375, 0.2238], ["As", 0.375, 0.125, 0.2238], ["As", 0.125, 0.875, 0.2238], ["As", 0.375, 0.625, 0.2238], ["As", 0.625, 0.375, 0.2238], ["As", 0.875, 0.125, 0.2238], ["As", 0.625, 0.875, 0.2238], ["As", 0.875, 0.625, 0.2238], ["Ga", 0.0, 0.25, 0.1791], ["Ga", 0.25, 0.0, 0.1791], ["Ga", 0.0, 0.75, 0.1791], ["Ga", 0.25, 0.5, 0.1791], ["Ga", 0.5, 0.25, 0.1791], ["Ga", 0.75, 0.0, 0.1791], ["Ga", 0.5, 0.75, 0.1791], ["Ga", 0.75, 0.5, 0.1791], ["As", 0.125, 0.125, 0.1343], ["As", 0.375, 0.375, 0.1343], ["As", 0.125, 0.625, 0.1343], ["As", 0.375, 0.875, 0.1343], ["As", 0.625, 0.125, 0.1343], ["As", 0.875, 0.375, 0.1343], ["As", 0.625, 0.625, 0.1343], ["As", 0.875, 0.875, 0.1343], ["Ga", 0.0019, 0.9979, 0.088], ["Ga", 0.2531, 0.2461, 0.0874], ["Ga", 0.9993, 0.4983, 0.089], ["Ga", 0.2487, 0.7541, 0.0899], ["Ga", 0.4905, 0.006, 0.0846], ["Ga", 0.7528, 0.2468, 0.0898], ["Ga", 0.5052, 0.4938, 0.0912], ["Ga", 0.7498, 0.7594, 0.0872], ["As", 0.1223, 0.3731, 0.0442], ["As", 0.3777, 0.1415, 0.0374], ["As", 0.1215, 0.869, 0.0452], ["As", 0.3861, 0.6259, 0.0522], ["As", 0.6346, 0.3752, 0.0462], ["As", 0.8732, 0.127, 0.0442], ["As", 0.6274, 0.8842, 0.0404], ["As", 0.8891, 0.6376, 0.0438], ["Ga", 0.0114, 0.2329, 0.9969], ["Ga", 0.2195, 0.0256, 0.0025], ["Ga", 0.0406, 0.6925, 0.9895], ["Ga", 0.2542, 0.5143, 0.0084], ["Ga", 0.5846, 0.2811, 0.9789], ["Ga", 0.7383, 0.0292, 0.9929], ["Ga", 0.514, 0.7328, 0.0029], ["Ga", 0.7423, 0.5266, 0.0064], ["O", 0.404, 0.2724, 0.6582], ["O", 0.2523, 0.9693, 0.9491], ["O", 0.9991, 0.5875, 0.9468], ["O", 0.458, 0.6008, 0.8996], ["O", 0.2301, 0.207, 0.8896], ["Sn", 0.7965, 0.465, 0.8321], ["O", 0.6426, 0.4903, 0.8619], ["O", 0.2071, 0.2237, 0.7221], ["O", 0.0521, 0.037, 0.7691], ["O", 0.3402, 0.9775, 0.4891], ["O", 0.4148, 0.6294, 0.6632], ["Sc", 0.9074, 0.3643, 0.5297], ["O", 0.6609, 0.6129, 0.6806], ["Sc", 0.3077, 0.6879, 0.6128], ["O", 0.7012, 0.6822, 0.583], ["O", 0.7552, 0.2454, 0.6172], ["Sc", 0.191, 0.9454, 0.616], ["O", 0.0016, 0.2681, 0.5725], ["O", 0.8683, 0.8259, 0.6737], ["Sc", 0.2944, 0.6478, 0.7123], ["O", 0.612, 0.6102, 0.9854], ["O", 0.0836, 0.6882, 0.8283], ["O", 0.2891, 0.3314, 0.5776], ["Sc", 0.5418, 0.7398, 0.6887], ["Sc", 0.3811, 0.9993, 0.7865], ["O", 0.5463, 0.9377, 0.7942], ["Sn", 0.6303, 0.0593, 0.8361], ["O", 0.742, 0.704, 0.5038], ["O", 0.0966, 0.4196, 0.8907], ["O", 0.7942, 0.9811, 0.8393], ["O", 0.9372, 0.8506, 0.8817], ["O", 0.0684, 0.8059, 0.9472], ["O", 0.9699, 0.7578, 0.5387], ["Sn", 0.2546, 0.4881, 0.9072], ["O", 0.8239, 0.4235, 0.6944], ["Sc", 0.7081, 0.5226, 0.7358], ["Sn", 0.5835, 0.7131, 0.5352], ["Sc", 0.2545, 0.027, 0.8879], ["O", 0.0462, 0.0141, 0.4963], ["O", 0.2333, 0.1174, 0.6446], ["O", 0.0753, 0.088, 0.9818], ["Sc", 0.1275, 0.4121, 0.5878], ["Sc", 0.7555, 0.7152, 0.6418], ["O", 0.6257, 0.8414, 0.6478], ["O", 0.5169, 0.1077, 0.59], ["O", 0.6364, 0.1355, 0.9715], ["O", 0.5756, 0.4051, 0.7143], ["O", 0.9387, 0.1428, 0.6573], ["Sc", 0.3595, 0.8477, 0.5347], ["Sc", 0.4786, 0.5348, 0.8342], ["O", 0.237, 0.8917, 0.8023], ["Sn", 0.1398, 0.9026, 0.7443], ["O", 0.325, 0.4721, 0.715], ["O", 0.5177, 0.4548, 0.6079], ["Sc", 0.8066, 0.2466, 0.6885], ["Sn", 0.2745, 0.4272, 0.7723], ["O", 0.6666, 0.7212, 0.9076], ["O", 0.5522, 0.2944, 0.5446], ["O", 0.2006, 0.6603, 0.9902], ["Sc", 0.0006, 0.9612, 0.9359], ["O", 0.4591, 0.7291, 0.8334], ["O", 0.0987, 0.4847, 0.756], ["O", 0.7797, 0.2421, 0.5102], ["O", 0.4814, 0.035, 0.6736], ["O", 0.3736, 0.0816, 0.8419], ["Sc", 0.0989, 0.2164, 0.6729], ["O", 0.4463, 0.3663, 0.7956], ["Sn", 0.362, 0.1888, 0.6015], ["Sn", 0.8142, 0.914, 0.7286], ["O", 0.4328, 0.7855, 0.9574], ["Sn", 0.5102, 0.9484, 0.6202], ["Sc", 0.2098, 0.0753, 0.5117], ["Sc", 0.0733, 0.209, 0.7726], ["Sc", 0.9668, 0.9961, 0.8298], ["Sc", 0.6385, 0.1339, 0.5352], ["O", 0.6952, 0.187, 0.7274], ["O", 0.885, 0.5772, 0.8735], ["O", 0.0841, 0.3876, 0.6521], ["Sc", 0.4599, 0.4446, 0.6707], ["O", 0.4262, 0.7557, 0.7371], ["O", 0.3136, 0.8497, 0.8837], ["O", 0.8228, 0.9581, 0.9494], ["O", 0.7145, 0.3797, 0.7837], ["O", 0.3691, 0.4087, 0.4826], ["O", 0.5964, 0.9369, 0.8834], ["Sc", 0.0548, 0.2404, 0.8813], ["O", 0.1954, 0.2334, 0.4952], ["O", 0.9897, 0.1758, 0.8268], ["O", 0.1017, 0.6053, 0.4698], ["O", 0.2885, 0.992, 0.7305], ["O", 0.5923, 0.0641, 0.4855], ["O", 0.9701, 0.2852, 0.9444], ["O", 0.0211, 0.9968, 0.5854], ["Sc", 0.7599, 0.8701, 0.8954], ["Sc", 0.8561, 0.6278, 0.558], ["Sc", 0.2594, 0.7872, 0.9417], ["O", 0.295, 0.4306, 0.9628], ["O", 0.0703, 0.039, 0.8849], ["O", 0.1797, 0.6568, 0.6592], ["Sc", 0.4047, 0.4742, 0.5494], ["O", 0.3136, 0.5788, 0.8002], ["O", 0.2472, 0.7495, 0.5004], ["Sn", 0.6142, 0.5427, 0.9227], ["O", 0.3597, 0.4192, 0.8657], ["O", 0.1627, 0.7266, 0.7442], ["O", 0.6789, 0.7866, 0.737], ["O", 0.9639, 0.6235, 0.708], ["O", 0.4901, 0.8009, 0.4893], ["Sn", 0.9272, 0.4475, 0.9189], ["O", 0.7857, 0.4578, 0.5612], ["O", 0.4431, 0.1592, 0.7548], ["O", 0.979, 0.2733, 0.7225], ["O", 0.4259, 0.6686, 0.5641], ["O", 0.0122, 0.5079, 0.5482], ["O", 0.8591, 0.5598, 0.7813], ["O", 0.9608, 0.8298, 0.7648], ["O", 0.7725, 0.4762, 0.9514], ["O", 0.1916, 0.7956, 0.5782], ["O", 0.8737, 0.3445, 0.8698], ["Sn", 0.3557, 0.1338, 0.699], ["Sn", 0.9319, 0.9262, 0.5337], ["Sn", 0.0104, 0.6558, 0.7724], ["O", 0.8011, 0.0332, 0.5588], ["Sn", 0.5779, 0.2803, 0.7605], ["O", 0.5394, 0.5457, 0.5101], ["Sc", 0.2627, 0.7357, 0.8328], ["O", 0.3543, 0.8625, 0.6272], ["O", 0.1095, 0.8934, 0.6763], ["O", 0.2801, 0.047, 0.5696], ["O", 0.5953, 0.592, 0.7826], ["O", 0.2079, 0.6551, 0.8961], ["Sc", 0.4967, 0.7877, 0.8948], ["Sc", 0.1267, 0.6626, 0.5352], ["Sn", 0.9034, 0.1362, 0.5966], ["Sn", 0.6557, 0.3678, 0.5863], ["Sn", 0.5554, 0.7638, 0.7817], ["Sc", 0.3415, 0.2562, 0.8441], ["O", 0.9072, 0.3975, 0.467], ["O", 0.2358, 0.5494, 0.5722], ["O", 0.9207, 0.6588, 0.6185], ["O", 0.5477, 0.3818, 0.9391], ["Sc", 0.0166, 0.6918, 0.8884], ["O", 0.8647, 0.8981, 0.4725], ["O", 0.2052, 0.2955, 0.8054], ["Sn", 0.0225, 0.7391, 0.663], ["Sn", 0.996, 0.4487, 0.7043], ["O", 0.5329, 0.8815, 0.5619]]}, "structure_after_r2scan": {"lattice_angstrom": [[11.336, 0.0, 0.0], [0.0, 11.336, 0.0], [0.0, 0.0, 31.657]], "sites_fractional": [["Ga", 0.9758, 0.9782, 0.4411], ["Ga", 0.2686, 0.297, 0.4538], ["Ga", 0.0049, 0.5019, 0.4406], ["Ga", 0.2107, 0.7144, 0.4519], ["Ga", 0.4955, 0.9368, 0.4639], ["Ga", 0.7811, 0.276, 0.4507], ["Ga", 0.4857, 0.488, 0.4562], ["Ga", 0.7651, 0.7651, 0.4507], ["As", 0.1346, 0.3759, 0.3983], ["As", 0.3686, 0.1419, 0.4052], ["As", 0.1255, 0.8676, 0.4035], ["As", 0.3735, 0.6253, 0.4087], ["As", 0.6252, 0.3775, 0.4093], ["As", 0.873, 0.1304, 0.4029], ["As", 0.6215, 0.8704, 0.4031], ["As", 0.8727, 0.6315, 0.4012], ["Ga", 0.0021, 0.2483, 0.358], ["Ga", 0.2528, 0.0035, 0.3608], ["Ga", 0.0007, 0.7509, 0.357], ["Ga", 0.2587, 0.5067, 0.3583], ["Ga", 0.5038, 0.2507, 0.3608], ["Ga", 0.7461, 0.0002, 0.3596], ["Ga", 0.4967, 0.7461, 0.36], ["Ga", 0.7457, 0.4998, 0.3601], ["As", 0.125, 0.125, 0.3133], ["As", 0.375, 0.375, 0.3133], ["As", 0.125, 0.625, 0.3133], ["As", 0.375, 0.875, 0.3133], ["As", 0.625, 0.125, 0.3133], ["As", 0.875, 0.375, 0.3133], ["As", 0.625, 0.625, 0.3133], ["As", 0.875, 0.875, 0.3133], ["Ga", 0.0, 0.0, 0.2686], ["Ga", 0.25, 0.25, 0.2686], ["Ga", 0.0, 0.5, 0.2686], ["Ga", 0.25, 0.75, 0.2686], ["Ga", 0.5, 0.0, 0.2686], ["Ga", 0.75, 0.25, 0.2686], ["Ga", 0.5, 0.5, 0.2686], ["Ga", 0.75, 0.75, 0.2686], ["As", 0.125, 0.375, 0.2238], ["As", 0.375, 0.125, 0.2238], ["As", 0.125, 0.875, 0.2238], ["As", 0.375, 0.625, 0.2238], ["As", 0.625, 0.375, 0.2238], ["As", 0.875, 0.125, 0.2238], ["As", 0.625, 0.875, 0.2238], ["As", 0.875, 0.625, 0.2238], ["Ga", 0.0, 0.25, 0.1791], ["Ga", 0.25, 0.0, 0.1791], ["Ga", 0.0, 0.75, 0.1791], ["Ga", 0.25, 0.5, 0.1791], ["Ga", 0.5, 0.25, 0.1791], ["Ga", 0.75, 0.0, 0.1791], ["Ga", 0.5, 0.75, 0.1791], ["Ga", 0.75, 0.5, 0.1791], ["As", 0.125, 0.125, 0.1343], ["As", 0.375, 0.375, 0.1343], ["As", 0.125, 0.625, 0.1343], ["As", 0.375, 0.875, 0.1343], ["As", 0.625, 0.125, 0.1343], ["As", 0.875, 0.375, 0.1343], ["As", 0.625, 0.625, 0.1343], ["As", 0.875, 0.875, 0.1343], ["Ga", 0.0029, 0.001, 0.0882], ["Ga", 0.2448, 0.2484, 0.0885], ["Ga", 0.0001, 0.4952, 0.0877], ["Ga", 0.258, 0.7464, 0.0902], ["Ga", 0.5022, 0.9921, 0.0868], ["Ga", 0.7546, 0.2461, 0.0884], ["Ga", 0.5071, 0.4927, 0.0901], ["Ga", 0.7498, 0.757, 0.0865], ["As", 0.1181, 0.3657, 0.0413], ["As", 0.327, 0.0802, 0.0466], ["As", 0.1742, 0.9142, 0.0493], ["As", 0.3836, 0.6172, 0.0491], ["As", 0.6348, 0.3731, 0.044], ["As", 0.8699, 0.1182, 0.0422], ["As", 0.6242, 0.8746, 0.0377], ["As", 0.8877, 0.6343, 0.0417], ["Ga", 0.0013, 0.2241, 0.9935], ["Ga", 0.2115, 0.032, 0.9835], ["Ga", 0.0287, 0.677, 0.9841], ["Ga", 0.2478, 0.5074, 0.0054], ["Ga", 0.5976, 0.2826, 0.9742], ["Ga", 0.7313, 0.0207, 0.9912], ["Ga", 0.5057, 0.7242, 0.9987], ["Ga", 0.7381, 0.5256, 0.0025], ["O", 0.404, 0.2539, 0.6531], ["O", 0.2509, 0.9618, 0.9355], ["O", 0.9846, 0.5808, 0.9409], ["O", 0.4446, 0.586, 0.895], ["O", 0.2179, 0.1827, 0.8814], ["Sn", 0.7881, 0.4497, 0.8274], ["O", 0.6337, 0.4788, 0.8569], ["O", 0.2045, 0.2191, 0.7176], ["O", 0.0396, 0.0297, 0.7629], ["O", 0.3449, 0.9683, 0.485], ["O", 0.4112, 0.6215, 0.661], ["Sc", 0.9055, 0.3474, 0.5262], ["O", 0.654, 0.5966, 0.6774], ["Sc", 0.2984, 0.6709, 0.6126], ["O", 0.6938, 0.6599, 0.5801], ["O", 0.7479, 0.2338, 0.6125], ["Sc", 0.1726, 0.9358, 0.6131], ["O", 0.9975, 0.2527, 0.5697], ["O", 0.87, 0.8105, 0.6644], ["Sc", 0.2933, 0.6312, 0.7139], ["O", 0.6071, 0.6053, 0.9806], ["O", 0.0748, 0.6717, 0.8228], ["O", 0.2855, 0.3176, 0.5733], ["Sc", 0.5402, 0.7282, 0.6867], ["Sc", 0.3792, 0.9828, 0.7797], ["O", 0.5459, 0.924, 0.7902], ["Sn", 0.6191, 0.0458, 0.8335], ["O", 0.7331, 0.6903, 0.5], ["O", 0.0905, 0.406, 0.888], ["O", 0.7845, 0.9686, 0.8375], ["O", 0.9226, 0.8275, 0.8833], ["O", 0.0639, 0.8103, 0.9525], ["O", 0.955, 0.7454, 0.5344], ["Sn", 0.2497, 0.4798, 0.9031], ["O", 0.8207, 0.4143, 0.689], ["Sc", 0.7044, 0.5055, 0.7316], ["Sn", 0.5781, 0.6953, 0.5329], ["Sc", 0.2392, 1.0, 0.8718], ["O", 0.0402, 0.0029, 0.4947], ["O", 0.2221, 0.1064, 0.6404], ["O", 0.0637, 0.0847, 0.971], ["Sc", 0.1226, 0.3959, 0.5841], ["Sc", 0.7536, 0.694, 0.6384], ["O", 0.6192, 0.824, 0.6429], ["O", 0.5058, 0.0879, 0.5839], ["O", 0.6298, 0.1309, 0.9716], ["O", 0.5758, 0.3841, 0.7093], ["O", 0.9307, 0.1308, 0.6538], ["Sc", 0.3657, 0.8409, 0.5337], ["Sc", 0.4705, 0.5204, 0.8285], ["O", 0.2253, 0.8919, 0.8021], ["Sn", 0.1282, 0.892, 0.7405], ["O", 0.3277, 0.4539, 0.7097], ["O", 0.5118, 0.4417, 0.6031], ["Sc", 0.8014, 0.2368, 0.685], ["Sn", 0.2721, 0.4045, 0.7656], ["O", 0.6532, 0.7072, 0.9019], ["O", 0.5466, 0.2771, 0.54], ["O", 0.1882, 0.652, 0.9886], ["Sc", 0.9827, 0.9479, 0.9296], ["O", 0.4511, 0.7134, 0.8276], ["O", 0.0982, 0.4716, 0.7492], ["O", 0.7769, 0.2278, 0.5065], ["O", 0.452, 0.0022, 0.6666], ["O", 0.3728, 0.0674, 0.8344], ["Sc", 0.0905, 0.2063, 0.6693], ["O", 0.4415, 0.3473, 0.7905], ["Sn", 0.3539, 0.1728, 0.5973], ["Sn", 0.8152, 0.8972, 0.7201], ["O", 0.4206, 0.7741, 0.9535], ["Sn", 0.5054, 0.9294, 0.614], ["Sc", 0.2064, 0.0617, 0.506], ["Sc", 0.0672, 0.2017, 0.7678], ["Sc", 0.9532, 0.9962, 0.8229], ["Sc", 0.6343, 0.1197, 0.5312], ["O", 0.6934, 0.1696, 0.7237], ["O", 0.8743, 0.5616, 0.8677], ["O", 0.0788, 0.3749, 0.6468], ["Sc", 0.4601, 0.4316, 0.6669], ["O", 0.4235, 0.7513, 0.7349], ["O", 0.3044, 0.827, 0.8772], ["O", 0.8078, 0.9497, 0.946], ["O", 0.7098, 0.3639, 0.7791], ["O", 0.3603, 0.406, 0.4813], ["O", 0.5828, 0.9237, 0.8799], ["Sc", 0.0467, 0.2277, 0.8773], ["O", 0.18, 0.222, 0.4913], ["O", 0.9802, 0.1712, 0.8212], ["O", 0.1025, 0.5998, 0.4711], ["O", 0.2748, 0.9833, 0.7269], ["O", 0.5885, 0.0568, 0.4795], ["O", 0.9585, 0.278, 0.9418], ["O", 0.0108, 0.9845, 0.5826], ["Sc", 0.7464, 0.8566, 0.8927], ["Sc", 0.8461, 0.6101, 0.5537], ["Sc", 0.2475, 0.7771, 0.9378], ["O", 0.2867, 0.4244, 0.9592], ["O", 0.0529, 0.0211, 0.8766], ["O", 0.1815, 0.6344, 0.6617], ["Sc", 0.3964, 0.4636, 0.548], ["O", 0.3103, 0.5623, 0.7904], ["O", 0.2239, 0.7619, 0.5076], ["Sn", 0.6049, 0.5328, 0.9181], ["O", 0.3465, 0.4082, 0.8595], ["O", 0.1666, 0.7199, 0.746], ["O", 0.6773, 0.7741, 0.7323], ["O", 0.9657, 0.6156, 0.7013], ["O", 0.4827, 0.7818, 0.486], ["Sn", 0.9171, 0.4349, 0.9146], ["O", 0.7793, 0.4405, 0.5551], ["O", 0.4423, 0.1391, 0.7476], ["O", 0.974, 0.265, 0.7174], ["O", 0.4151, 0.6575, 0.5598], ["O", 0.0083, 0.492, 0.5443], ["O", 0.8568, 0.5423, 0.7756], ["O", 0.9555, 0.8151, 0.7583], ["O", 0.7641, 0.4654, 0.9481], ["O", 0.1318, 0.761, 0.5949], ["O", 0.8641, 0.3306, 0.8659], ["Sn", 0.3464, 0.1204, 0.6941], ["Sn", 0.9234, 0.9147, 0.5312], ["Sn", 0.0067, 0.6412, 0.766], ["O", 0.7935, 0.0222, 0.5552], ["Sn", 0.5748, 0.2612, 0.7566], ["O", 0.5379, 0.5286, 0.5093], ["Sc", 0.2523, 0.7222, 0.8252], ["O", 0.3427, 0.8496, 0.6051], ["O", 0.1078, 0.8776, 0.6732], ["O", 0.2647, 0.0378, 0.5644], ["O", 0.5901, 0.5783, 0.7771], ["O", 0.1927, 0.6438, 0.893], ["Sc", 0.4825, 0.774, 0.8897], ["Sc", 0.1105, 0.651, 0.5384], ["Sn", 0.8948, 0.1246, 0.5936], ["Sn", 0.6488, 0.3547, 0.5807], ["Sn", 0.5559, 0.7508, 0.7784], ["Sc", 0.3364, 0.2416, 0.8408], ["O", 0.9033, 0.3904, 0.464], ["O", 0.2295, 0.5376, 0.5718], ["O", 0.913, 0.6311, 0.6134], ["O", 0.5406, 0.3725, 0.9344], ["Sc", 0.005, 0.6731, 0.8818], ["O", 0.8573, 0.8917, 0.4696], ["O", 0.2012, 0.2799, 0.8009], ["Sn", 0.0282, 0.7232, 0.6514], ["Sn", 0.9925, 0.4411, 0.6982], ["O", 0.5452, 0.8683, 0.5557]]}, "definitions": "The barrier for holes is the channel's valence edge less the insulator's, and that for electrons is the insulator's conduction edge less the channel's. By our own rule, the glass's valence edge passes over one filled level for every 20 anions, which in oxides usually puts it 0.2 to 0.7 eV under the highest, and with nitrogen can put it further. Its conduction edge passes over up to as many empty levels that are spread over fewer than ten atoms.", "notes_on_the_results": {"why_null": "Most of this design's stacks have no gap, so charge can cross their interfaces and pin the line-up. The mean barriers are left null, as are those of each stack with no gap."}, "run_times": ["r²SCAN and HSE06 on the channel's crystal in our DFT code (8 atoms): 46 s on 16 vCPUs (Intel Xeon).", "melt, quench and vibrations of the glass with PET-MAD, 6 runs (108 atoms): 2,103 to 2,204 s each on 4 vCPUs (AMD EPYC).", "r²SCAN relaxation of the glass in our DFT code, 6 runs (108 atoms): 97 to 537 s each on 16 vCPUs (AMD EPYC).", "levels of the glass in our DFT code, once with HSE06 and twice with dielectric-dependent PBE0, 6 runs (108 atoms): 332 to 601 s each on 16 vCPUs (AMD EPYC, Intel Xeon).", "melt and quench of the insulator on the channel with PET-MAD, 10 runs (235 atoms): 562 to 1,365 s each on 16 vCPUs (AMD EPYC, Intel Xeon).", "r²SCAN relaxation of the stack in our DFT code, 10 runs (235 atoms): 255 to 679 s each on 16 vCPUs (AMD EPYC, Intel Xeon)."]}